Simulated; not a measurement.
{"formula": "DyPS4", "space_group": "I4_1/acd", "property": "point defect", "of": {"defect": "interstitial H"}, "method": {"name": "r²SCAN supercell at one k-point, searched from several starting structures in PBEsol, corrected for its size, and set against HSE06's band edges", "program": "VASP 6.6.1, with our DFT code for the band edges and the permittivity, and pydefect 0.10.1 for the correction", "known_error": "Hydrogen's levels were 0.07 eV from measured ones on average in eight semiconductors, though in wide gaps it came out deep where a shallow state is also seen; formation energies were 0.5 eV off for Schottky and Frenkel pairs, nearly all in halides, and a like calculation of neutral oxygen vacancies was 0.8 eV off."}, "notes": ["Charges from +1 to −1 were calculated, in a supercell of 48 atoms whose images lie 10.7 Å apart. There, at one mean-value k-point, away from Γ, VASP relaxed twelve defect structures with PBEsol, and then, with r²SCAN, the best at each charge that the defect held. A relaxation stops, often at its first step in the second functional, once it is predicted to gain under 4 meV more in the first or 8 meV in the second, and that gain is counted. One that runs out of steps may have up to 50 meV left. The size correction (after Kumagai and Oba) uses a static permittivity of 10.3 to 11.7 by axis.", "Aligned by the mean electrostatic potential, HSE06's valence-band top lies 0.41 eV below r²SCAN's, and its conduction-band bottom 0.22 eV above r²SCAN's, whose gap is 2.58 eV with the supercell's settings. The 4f electrons of Dy are held in the core, so any band edge, level or trapping that they would bring is left out. Unless it is said below, a deep level stays put while those edges move, so its depth changes by that edge's shift.", "Only its likeliest places were calculated, so a lower one may have been missed. Only the nearest neighbours are listed, so longer bonds may be left out. HSE06 often makes so wide a gap too narrow, by a few tenths of an eV or, in the widest, by over 2 eV, so levels may lie further from one edge or both than is given, and one just inside the true gap may be missed. The edges' error also passes into the formation energies of charged states, and of those with a shallow or localised carrier.", "The remaining notes are on the crystal's structure and ground state.", "Dy is calculated as trivalent, with its 4f electrons held in the core, so their moment and levels are left out. Its PAW file is pslibrary's, regenerated with an added f projector that was set by agreement with VASP.", "The gap in r²SCAN is usually too narrow, but the 4f levels that are left out, above all Pr's and Tb's, can really lie inside a wide gap, and make the real one narrower still."], "values": {"host_band_gap_eV": 3.21, "stable_charges": [1, -1], "transition_levels": [{"charges": "+1/-1", "above_valence_band_eV": 2.16, "below_conduction_band_eV": 1.05}], "formation_energy_with_fermi_level_at_valence_band_top_eV": {"+1": -0.33, "0": 2.04, "-1": 3.98}, "formation_energy_with_fermi_level_in_mid_gap_eV": 1.28, "growth_for_these_energies": {"favours_the_defect": "most", "chemical_potentials_from_elements_at_0_K_eV": {"H": -0.71}, "in_equilibrium_with": ["H₂ gas at 1000 K and 1 bar"]}, "capture_of_a_carrier": {"charge_before": -1, "captures": "hole", "zero_phonon_line_eV": 1.94, "relaxation_energy_eV": 1.16, "mean_phonon_energy_meV": null, "huang_rhys_factor": null, "classical_barrier_to_nonradiative_capture_eV": null, "emission_peak_if_radiative_eV": 0.78, "emission_width_at_300_K_eV": 0.61}}, "structure": {"origin_choice": 2, "cell": {"a": 10.723, "c": 19.05}, "sites": [["Dy", "8a", 0, 0.25, 0.375], ["Dy", "8b", 0, 0.25, 0.125], ["P", "16e", 0.0376, 0, 0.25], ["S", "32g", 0.0661, 0.0042, 0.8394], ["S", "32g", 0.0878, 0.1134, 0.0033]], "relaxed_in": "r²SCAN", "starting_structure": "a measured one from the Crystallography Open Database"}, "ground_state": {"method": "r²SCAN", "program": "our DFT code", "energy_above_hull_meV_per_atom": 0, "magnetic_order_without_4f_moments": "none"}, "notes_on_the_results": {"notes": ["The level (+1/−1) takes more than one electron at once (negative U), and there the charge 0 lies 0.22 eV higher.", "At a charge of +1, it has 1 S at 1.40 Å. At a charge of −1, it has 1 P at 1.38 Å.", "At a charge of −1 the defect can capture a hole from the valence-band top, which frees 1.94 eV. The atoms then rearrange, by 11.1 amu^½ Å in mass-weighted distance, and give 1.16 eV to phonons, so the emission peaks at 0.78 eV. Of that relaxation, 0.11 eV is the correction for the cell's size, mostly for the ions' polarisation beyond it. The motion and its forces are only those within the cell. An atom moves by 1.5 Å or more, so that distance is too long if a like site lies nearer. By the forces that set off that motion, the phonons' mean energy is 32 meV, and so the Huang–Rhys factor is 36. That makes the band 0.45 eV wide at half its height in the cold, and 0.61 eV at 300 K. The two states' parabolas cross 0.13 eV up, which is the classical barrier to capture without light. Any error in HSE06's gap passes into these energies. This capture is at the level (0/−1), 1.94 eV above the valence-band top and 1.27 eV below the conduction-band bottom. That isn't among the levels above, since the state at a charge of 0 misses being stable by 0.22 eV where it comes nearest. In that state, with one unpaired electron and 72% of the atoms' spin on one P and two S, it has 1 S at 1.34 Å. One pair of parabolas doesn't describe so long a move, so the phonons' energy, the Huang–Rhys factor and the barrier can't be trusted. The hole is taken from its band's edge, though by this method it first traps itself in this crystal, by 0.19 eV, which would lower the zero-phonon line by as much. In our tests in GaN, this method's emission peaks were 0.15 to 0.9 eV too low.", "H₂ is taken as no richer than at 1000 K and 1 bar, and all else is at 0 K. Steam and hydrogen's other gaseous compounds are counted only as solids at 0 K, so in a crystal that hydrogen reduces easily the true formation energy is higher. With the Fermi level less than 0.33 eV above the valence-band top its energy is below zero, so it would form until it had pushed the Fermi level back."]}, "run_times": {"this_property": ["Our DFT code, r²SCAN single point (48 atoms, 16 k-points): 21 s on 4 vCPUs (Intel Xeon).", "Our DFT code, HSE06 single point with band energies (48 atoms, 2×2×2 k-mesh, bands at 2 k-points): 3.8 min on 32 vCPUs (AMD EPYC).", "Our DFT code, r²SCAN single point with band energies (48 atoms, 16 k-points, bands at 4 k-points): 16 s on 16 vCPUs (AMD EPYC).", "Our DFT code, r²SCAN DFPT Γ-point phonons, permittivity and Born charges with their ground state (48 atoms, 16 k-points, 16-point k-mesh for the field's response in a reduced basis): 17 min on 32 vCPUs (AMD EPYC).", "pydefect, finite-size charge corrections, 13 runs: 2 to 3 s each on 4 vCPUs, summing to 28 s.", "Its runs, timed or not, include those on the perfect crystal, and any on an element, but not those behind its hull of competing phases."]}}